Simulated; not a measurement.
{"formula": "Mg2Pb", "space_group": "Fm-3m", "property": "relaxed structure and ground state", "method": {"name": "PBE", "program": "dft", "in_general": "The crystal is relaxed with density functional theory in a plane-wave PAW code, using PBE, a GGA functional, with spin. DFT starts from a learned potential's guess (PET-MAD or PET-OMat) where that lies near the starting structure, and from the starting structure too where the guess goes far. A few collinear magnetic orders are tried wherever a moment survives, and the relaxation keeps the starting symmetry unless such an order lowers it. All this is at 0 K, for perfectly ordered crystals, without zero-point energy, spin–orbit coupling, a Hubbard U or long-range dispersion forces."}, "values": {"volume_Å3_per_atom": 27.63, "density_g_per_cm3": 5.12, "formation_energy_eV_per_atom": -0.063, "band_gap_eV": 0.0, "magnetic_order": "none"}, "structure": {"cell": {"a": 6.922}, "sites": [["Mg", "8c", 0.25, 0.25, 0.25], ["Pb", "4a", 0, 0, 0]], "relaxed_in": "PBE", "starting_structure": "a measured one from the Crystallography Open Database", "before_relaxation": {"space_group": "Fm-3m", "cell": {"a": 6.815}, "sites": [["Mg", "8c", 0.25, 0.25, 0.25], ["Pb", "4a", 0, 0, 0]]}}, "measured": ["Measured at an unlisted temperature: a = 6.815 Å (Fässler and Kronseder, Zeitschrift für Kristallographie - New Crystal Structures 214, 438, 1999; COD 8101623). The relaxed volume is 4.8% larger."], "notes_on_the_results": {"notes": ["Relaxed Mg₂Pb: space group Fm-3m, 3 atoms in the primitive cell, 27.63 Å³ per atom, 5.12 g/cm³", "Neighbours: Mg has 4 Pb at 3.00 Å and 6 Mg at 3.46 Å. Pb has 8 Mg at 3.00 Å [cube].", "Formation energy: −0.063 eV per atom, from hcp Mg (space group P6_3/mmc) and fcc Pb (space group Fm-3m).", "Magnetism: no moments survive from a start with parallel spins.", "Band gap (PBE): none, as the valence and conduction bands overlap, by at least 0.21 eV. The density of states at the Fermi level, averaged over about 0.1 eV, is 0.10 per eV per atom."]}, "run_times": {"this_calculation": ["PBE single point, 3 runs (3 atoms): from 1 s (7×7×7 k-mesh, light settings) to 8 s (7×7×7 k-mesh, spin-polarised, light settings) on 4 vCPUs (Intel Xeon), summing to 13 s.", "PBE relaxation, 2 runs (3 atoms): 6 s (8×8×8 k-mesh, 4 steps) and 10 s (14×14×14 k-mesh, 3 steps) on 4 vCPUs (Intel Xeon).", "PBE single point with band energies, 3 runs (3 atoms, 8×8×8 k-mesh): from 3 s (bands at 18 k-points) to 6 s (bands at 298 k-points) on 4 vCPUs (Intel Xeon), summing to 13 s.", "Together these used 2.8 vCPU-minutes."]}}